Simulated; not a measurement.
{"formula": "Ru2GaSn", "space_group": "Fm-3m", "property": "Mössbauer parameters", "of": {"nucleus": "119Sn"}, "method": {"name": "r²SCAN", "program": "dft", "known_error": "In our tests its isomer shifts missed 27 measured ones by 0.12 mm/s on average, and its splittings were typically a quarter off, and too large for tin(II)."}, "notes": ["The parameters are for atoms at rest. Velocities are for the γ ray of 23.87 keV.", "The isomer shift is against CaSnO₃ or SnO₂, from the density at the nucleus by a straight line that is fitted to the measured shifts of 27 sites. How well it ranks similar crystals hasn't been tested.", "The values leave out spin–orbit coupling."], "structure": {"cell": {"a": 6.209}, "sites": [["Ru", "8c", 0.25, 0.25, 0.25], ["Ga", "4a", 0, 0, 0], ["Sn", "4b", 0.5, 0.5, 0.5]], "relaxed_in": "r²SCAN", "starting_structure": "a calculated one from the Alexandria database"}, "values": {"sites": {"Sn": {"isomer_shift_mm_per_s": 1.22, "quadrupole_splitting_mm_per_s": 0}}}, "ground_state": {"method": "r²SCAN", "program": "dft", "energy_above_hull_meV_per_atom": 20, "magnetic_order": "none"}, "notes_on_the_results": {"notes": ["By Löwdin's projections, Sn's valence shell holds 1.10 s and 2.52 p electrons. These counts move charge from anions to cations, so they compare only between sites with like neighbours, and to about 0.03 electron. In a few test crystals an s electron was worth about +3.6 mm/s of shift, and a p electron −0.4."]}, "run_times": {"this_property": ["r²SCAN single point with electric field gradients, 2 runs (4 atoms): 18 s (19×19×19 k-mesh) and 29 s (26×26×26 k-mesh) on 4 vCPUs (Intel Xeon).", "r²SCAN single point (4 atoms, 15×15×15 k-mesh): 9 s on 4 vCPUs (Intel Xeon).", "Together these used 3.7 vCPU-minutes."]}}